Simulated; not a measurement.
{"material": "Mo(110) on B-ended TiB₂(0001) (aluminium diboride structure)", "family": "metal films on borides", "design": {"metal": "Mo(110)", "substrate": "TiB2(0001):B"}, "interface": "Mo(110) on B-ended TiB₂(0001) (aluminium diboride structure)", "metal_structure": "bcc", "model": "A clean film on a clean face, at 0 K. It is strained to a common cell with at least six of its atoms to a layer, and never to a smaller one or a multiple of that, even where the two lattices match, so it usually meets the face at many different sites. The work of adhesion is the work to part them, or twice the metal's surface energy if that is less. The contact angle follows from it by the Young–Dupré equation.", "method": "r²SCAN+rVV10 with PAW at 450 eV, in the DFT code. The learned potential PET-MAD searched for the face's reconstruction and the film's placing, and DFT relaxed the lowest that it found, with the ceramic's lower half held and the film's outer layers rigid. There is no dipole correction. Each material's crystal and surface energy, and an insulator's band edges, were calculated once beforehand, and aren't among this design's timed runs.", "check_against_measurements": {"summary": "The work of adhesion was compared with published wetting, mostly read at second hand (Samsonov 1973, Passerone 2006 and 2007, and others). Nearly all is of liquid drops, whose works were divided by 0.78, the median ratio of the liquids' measured tensions to the calculated surface energies. On 18 pairs, changes were 1.21 J/m² off, against 1.36 for predicting none. All 18 were calculated to wet fully, though 13 were measured at over 90°, perhaps on oxidised faces. Each value is then twice the metal's surface energy, whatever the substrate. With one disputed pair, Cu on TiB₂, the method is no better than predicting no change. The height is unchecked. Those pairs are all on TiB₂, ZrB₂ and HfB₂, so the other borides are unchecked, as are films of Sb, Bi and compounds.", "properties": {"work of adhesion": {"bar": "missed, with an error in a change of 1.21 J/m² where at most 0.45 was allowed, and 55% of signs right where 80% were needed", "least_change_taken_as_resolved": "1.3 J/m²"}}}, "work_of_adhesion_J_per_m2": 6.43, "work_to_part_J_per_m2": 6.43, "work_to_part_before_sides_relax_J_per_m2": 7.46, "work_to_part_by_PET_MAD_J_per_m2": 5.47, "contact_angle_degrees": 25, "metal_surface_energy_J_per_m2": 3.37, "ceramic_surface_energy_mean_of_both_faces_J_per_m2": 4.68, "first_layer_above_highest_ceramic_atom_angstrom": 1.69, "first_layer_to_nearest_ceramic_atom": {"Mo–Ti": {"least_angstrom": 3.18, "mean_angstrom": 3.41}, "Mo–B": {"least_angstrom": 2.25, "mean_angstrom": 2.29}}, "area_angstrom2": 63.3, "film_principal_strains": [0.0232, -0.0163], "angle_as_laid_between_film_shortest_in_plane_bond_and_face_shortest_repeat_degrees": 0.0, "k_mesh": [5, 2, 1], "structure_relaxed_by_PET_MAD": {"cell_angstrom": [[0.0, 5.235, 0.0], [-12.09, 0.0, 0.0], [0.0, 0.0, 27.469]], "elements": ["Ti", "Ti", "Ti", "Ti", "Ti", "Ti", "Ti", "Ti", "B", "B", "B", "B", "B", "B", "B", "B", "B", "B", "B", "B", "B", "B", "B", "B", "Ti", "Ti", "Ti", "Ti", "Ti", "Ti", "Ti", "Ti", "B", "B", "B", "B", "B", "B", "B", "B", "B", "B", "B", "B", "B", "B", "B", "B", "Ti", "Ti", "Ti", "Ti", "Ti", "Ti", "Ti", "Ti", "B", "B", "B", "B", "B", "B", "B", "B", "B", "B", "B", "B", "B", "B", "B", "B", "Mo", "Mo", "Mo", "Mo", "Mo", "Mo", "Mo", "Mo", "Mo", "Mo", "Mo", "Mo", "Mo", "Mo", "Mo", "Mo", "Mo", "Mo", "Mo", "Mo", "Mo", "Mo", "Mo", "Mo", "Mo", "Mo", "Mo", "Mo", "Mo", "Mo", "Mo", "Mo", "Mo", "Mo", "Mo", "Mo"], "positions_angstrom": [[-9.067, 0.0, 5.5], [-10.579, 2.618, 5.5], [-6.045, 0.0, 5.5], [-7.556, 2.618, 5.5], [-3.022, 0.0, 5.5], [-4.534, 2.618, 5.5], [-12.09, 0.0, 5.5], [-1.511, 2.618, 5.5], [-9.068, 1.745, 7.03], [-10.579, 4.363, 7.03], [-6.045, 1.745, 7.03], [-7.556, 4.363, 7.03], [-3.022, 1.745, 7.03], [-4.534, 4.363, 7.03], [0.0, 1.745, 7.03], [-1.511, 4.363, 7.03], [-7.556, 0.873, 7.03], [-9.068, 3.49, 7.03], [-4.534, 0.873, 7.03], [-6.045, 3.49, 7.03], [-1.511, 0.873, 7.03], [-3.022, 3.49, 7.03], [-10.579, 0.873, 7.03], [-12.09, 3.49, 7.03], [-9.068, 0.0, 8.648], [-10.579, 2.618, 8.648], [-6.045, 0.0, 8.648], [-7.556, 2.618, 8.648], [-3.022, 0.0, 8.648], [-4.534, 2.618, 8.648], [0.0, 0.0, 8.648], [-1.511, 2.618, 8.648], [-9.068, 1.759, 10.261], [-10.579, 4.377, 10.254], [-6.043, 1.738, 10.266], [-7.557, 4.369, 10.265], [-3.021, 1.73, 10.252], [-4.531, 4.347, 10.258], [0.0, 1.75, 10.249], [-1.51, 4.356, 10.248], [-7.557, 0.88, 10.265], [-9.069, 3.506, 10.258], [-4.531, 0.858, 10.26], [-6.042, 3.484, 10.265], [-1.51, 0.867, 10.248], [-3.021, 3.475, 10.252], [-10.579, 0.887, 10.251], [0.001, 3.496, 10.248], [-9.073, 0.052, 11.889], [-10.588, 2.666, 11.876], [-6.04, -0.029, 11.882], [-7.557, 2.648, 11.883], [-3.011, -0.048, 11.876], [-4.525, 2.567, 11.889], [-0.004, 0.018, 11.87], [-1.504, 2.601, 11.87], [-9.074, 1.863, 13.471], [-10.606, 4.452, 13.449], [-6.023, 1.69, 13.465], [-7.551, 4.424, 13.534], [-2.996, 1.65, 13.424], [-4.503, 4.257, 13.467], [-0.014, 1.777, 13.451], [-1.5, 4.331, 13.448], [-7.572, 0.926, 13.464], [-9.096, 3.595, 13.464], [-4.523, 0.753, 13.472], [-6.047, 3.426, 13.538], [-1.494, 0.84, 13.45], [-2.993, 3.401, 13.448], [-10.603, 0.968, 13.424], [-0.008, 3.521, 13.448], [-6.796, 6.546, 15.599], [-5.535, 4.505, 15.518], [-4.316, 7.564, 15.106], [-9.275, 5.527, 15.106], [-8.056, 3.35, 15.512], [-12.104, 5.283, 15.036], [-10.668, 7.992, 15.049], [-15.016, 5.098, 15.049], [-13.582, 7.807, 15.035], [-6.053, 8.065, 17.625], [-4.68, 5.783, 17.572], [-3.38, 3.445, 17.465], [-8.911, 7.308, 17.573], [-7.54, 5.023, 17.627], [-11.514, 6.776, 17.408], [-10.21, 4.41, 17.466], [-14.165, 6.316, 17.408], [-12.84, 3.928, 17.397], [-6.797, 6.543, 19.746], [-5.453, 4.216, 19.746], [-4.11, 7.124, 19.746], [-9.483, 5.961, 19.746], [-8.14, 3.634, 19.746], [-12.17, 5.379, 19.746], [-10.827, 8.288, 19.746], [-14.857, 4.798, 19.746], [-13.514, 7.706, 19.746], [-6.125, 7.997, 21.969], [-4.782, 5.67, 21.969], [-3.438, 3.343, 21.969], [-8.812, 7.415, 21.969], [-7.468, 5.088, 21.969], [-11.498, 6.834, 21.969], [-10.155, 4.507, 21.969], [-14.185, 6.252, 21.969], [-12.842, 3.925, 21.969]]}, "structure_relaxed_by_DFT": {"cell_angstrom": [[0.0, 5.235, 0.0], [-12.09, 0.0, 0.0], [0.0, 0.0, 27.469]], "elements": ["Ti", "Ti", "Ti", "Ti", "Ti", "Ti", "Ti", "Ti", "B", "B", "B", "B", "B", "B", "B", "B", "B", "B", "B", "B", "B", "B", "B", "B", "Ti", "Ti", "Ti", "Ti", "Ti", "Ti", "Ti", "Ti", "B", "B", "B", "B", "B", "B", "B", "B", "B", "B", "B", "B", "B", "B", "B", "B", "Ti", "Ti", "Ti", "Ti", "Ti", "Ti", "Ti", "Ti", "B", "B", "B", "B", "B", "B", "B", "B", "B", "B", "B", "B", "B", "B", "B", "B", "Mo", "Mo", "Mo", "Mo", "Mo", "Mo", "Mo", "Mo", "Mo", "Mo", "Mo", "Mo", "Mo", "Mo", "Mo", "Mo", "Mo", "Mo", "Mo", "Mo", "Mo", "Mo", "Mo", "Mo", "Mo", "Mo", "Mo", "Mo", "Mo", "Mo", "Mo", "Mo", "Mo", "Mo", "Mo", "Mo"], "positions_angstrom": [[-9.067, 0.0, 5.5], [-10.579, 2.618, 5.5], [-6.045, 0.0, 5.5], [-7.556, 2.618, 5.5], [-3.022, 0.0, 5.5], [-4.534, 2.618, 5.5], [-12.09, 0.0, 5.5], [-1.511, 2.618, 5.5], [-9.068, 1.745, 7.03], [-10.579, 4.363, 7.03], [-6.045, 1.745, 7.03], [-7.556, 4.363, 7.03], [-3.022, 1.745, 7.03], [-4.534, 4.363, 7.03], [0.0, 1.745, 7.03], [-1.511, 4.363, 7.03], [-7.556, 0.873, 7.03], [-9.068, 3.49, 7.03], [-4.534, 0.873, 7.03], [-6.045, 3.49, 7.03], [-1.511, 0.873, 7.03], [-3.022, 3.49, 7.03], [-10.579, 0.873, 7.03], [-12.09, 3.49, 7.03], [-9.068, 0.0, 8.648], [-10.579, 2.618, 8.648], [-6.045, 0.0, 8.648], [-7.556, 2.618, 8.648], [-3.022, 0.0, 8.648], [-4.534, 2.618, 8.648], [0.0, 0.0, 8.648], [-1.511, 2.618, 8.648], [-9.069, 1.76, 10.259], [-10.581, 4.376, 10.25], [-6.047, 1.739, 10.265], [-7.558, 4.369, 10.267], [-3.022, 1.733, 10.252], [-4.533, 4.349, 10.261], [-0.001, 1.75, 10.247], [-1.511, 4.358, 10.247], [-7.554, 0.879, 10.266], [-9.068, 3.504, 10.26], [-4.532, 0.858, 10.26], [-6.043, 3.484, 10.267], [-1.51, 0.868, 10.247], [-3.02, 3.477, 10.25], [-10.579, 0.885, 10.252], [0.0, 3.495, 10.247], [-9.079, 0.045, 11.878], [-10.592, 2.661, 11.866], [-6.04, -0.027, 11.885], [-7.562, 2.645, 11.885], [-3.008, -0.043, 11.866], [-4.522, 2.573, 11.879], [-0.008, 0.016, 11.863], [-1.502, 2.602, 11.863], [-9.097, 1.852, 13.443], [-10.611, 4.45, 13.447], [-6.016, 1.687, 13.472], [-7.559, 4.427, 13.533], [-2.988, 1.658, 13.414], [-4.503, 4.266, 13.461], [-0.016, 1.776, 13.447], [-1.501, 4.333, 13.447], [-7.586, 0.932, 13.471], [-9.098, 3.587, 13.46], [-4.504, 0.766, 13.443], [-6.042, 3.427, 13.534], [-1.493, 0.842, 13.447], [-2.989, 3.404, 13.447], [-10.612, 0.96, 13.414], [-0.009, 3.521, 13.446], [-6.8, 6.542, 15.599], [-5.547, 4.471, 15.516], [-4.348, 7.549, 15.089], [-9.253, 5.54, 15.09], [-8.052, 3.38, 15.514], [-12.118, 5.282, 15.068], [-10.654, 7.994, 15.049], [-15.037, 5.096, 15.049], [-13.57, 7.807, 15.069], [-6.056, 8.058, 17.596], [-4.694, 5.783, 17.546], [-3.388, 3.425, 17.44], [-8.905, 7.305, 17.545], [-7.544, 5.03, 17.596], [-11.518, 6.784, 17.378], [-10.211, 4.428, 17.439], [-14.172, 6.304, 17.379], [-12.845, 3.926, 17.381], [-6.799, 6.544, 19.717], [-5.456, 4.218, 19.717], [-4.113, 7.126, 19.717], [-9.486, 5.963, 19.717], [-8.143, 3.636, 19.717], [-12.173, 5.381, 19.717], [-10.83, 8.29, 19.717], [-14.86, 4.799, 19.717], [-13.516, 7.708, 19.717], [-6.128, 7.999, 21.94], [-4.784, 5.672, 21.94], [-3.441, 3.345, 21.94], [-8.814, 7.417, 21.94], [-7.471, 5.09, 21.94], [-11.501, 6.835, 21.94], [-10.158, 4.508, 21.94], [-14.188, 6.254, 21.94], [-12.844, 3.927, 21.94]]}, "run_times": ["search of a film's placings with PET-MAD (108 atoms): 102 s on 16 vCPUs (AMD EPYC).", "r²SCAN+rVV10 relaxation of a slab, 5 runs (36 to 108 atoms): 22 to 268 s each on 16 vCPUs (AMD EPYC, Intel Xeon)."]}